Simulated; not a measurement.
{"formula": "Au5Sb", "space_group": "P4/mmm", "property": "optical response and colour of a metal", "method": {"name": "r²SCAN", "program": "dft", "known_error": "In our tests on 21 metals, its reflectance near 633 nm missed the measured one by 4 percentage points in the median, but by 19 to 28 in copper, TiN and AuAl₂, and in an earlier test by 38 in VN."}, "notes": ["The spectrum is that of independent particles, without local fields or spin–orbit coupling. The free electrons' damping isn't calculated, but taken as 0.1 eV. The transitions between bands are smeared by 0.1 eV, and their lifetimes, which would smooth peaks and dips, are left out.", "A reflectance is a flat surface's at normal incidence, and the colour is that of its mirror reflection in daylight. They and ε are means over polarisations. The film is free-standing and has that mean ε, and the sunlight is AM1.5G. The sphere is far smaller than the wavelength, and a value for a range is a mean over photon energy.", "r²SCAN puts the filled d bands of Au too high, so any transitions from them begin too low, in a true metal by some tenths of an eV.", "The lowest plasmon is taken as the first energy at which ε₁ rises through zero with an ε₂ under 2, or under 5 if that zero is sharp. The strongest peak of energy loss can lie far higher. Over 8 eV ε₁ often grazes zero, so the plasmon can be many eV wide, and another zero could have counted. Its energy hasn't been tested against measurement."], "values": {"unscreened_plasma_energy_of_free_electrons_eV": 5.93, "least_unscreened_plasma_energy_over_polarisations_eV": 5.71, "polarisation_of_plasmon_and_onset": "along c", "lowest_plasmon_eV": 12.08, "interband_onset_eV": null, "reflectance_percent": {"450 nm": 61, "550 nm": 67, "633 nm": 70, "650 nm": 70}, "permittivity_at_633_nm": {"ε1": -15, "ε2": 23}, "interband_ε2": {"0.5 eV": 61, "0.75 eV": 77, "1 eV": 66, "1.25 eV": 45, "1.5 eV": 29, "2 eV": 22, "3 eV": 12, "5 eV": 5.3}, "plasmonic_quality_−ε1/ε2_at_633_nm": 0.66, "colour_CIELAB": {"L*": 86, "a*": 1, "b*": 5, "C*": 5}, "sunlight_absorbed_by_an_opaque_piece_percent": 28, "daylight_through_a_10_nm_film_percent": 21, "width_of_hyperbolic_range_eV": 0.0, "absorption_of_a_small_sphere_in_water_um2_per_um3": {"400 to 700 nm": 15, "700 to 1350 nm": 2.9}, "mean_interband_ε2_from_800_to_2500_nm": 58}, "structure": {"cell": {"a": 3.637, "c": 8.617}, "sites": [["Au", "1a", 0, 0, 0], ["Au", "2g", 0, 0, 0.3254], ["Au", "2h", 0.5, 0.5, 0.1624], ["Sb", "1d", 0.5, 0.5, 0.5]], "relaxed_in": "r²SCAN", "starting_structure": "a calculated one from the Alexandria database"}, "ground_state": {"method": "r²SCAN", "program": "dft", "energy_above_hull_meV_per_atom": 85, "magnetic_order": "none"}, "notes_on_the_results": {"notes": ["The free electrons' plasma energy is 5.93 eV (5.7 across c and 6.4 along c). The plasmon is given for light polarised along c, where the crystal conducts best. With the transitions between bands, the lowest plasmon lies at 12.08 eV, where that polarisation's ε₁ rises through zero and ε₂, with the free electrons' part, is 1.7.", "Up to 8 eV, the mean ε₂ of the transitions between bands has a local peak of 79 at 0.7 eV. For light polarised along c, the ε₂ of the transitions between bands is already over 1 at 0.3 eV, the lowest energy that is looked at, so no onset is given. A clear window, in which it stays under 1 just above the plasmon, is looked for only where the plasmon lies under 5 eV.", "At 633 nm, depending on the polarisation, it reflects 72% across c and 67% along c, a contrast of 5 points.", "The absorption of a small sphere of it in water has no strong, clear peak between 0.5 and 5 eV, but rises to 91 μm² per μm³ by 5 eV. The sphere's plasmon needs ε₁ near −3.5 and a small ε₂."]}, "run_times": {"this_property": ["r²SCAN single point with independent-particle optics (6 atoms, 576 k-points, 90 bands, k·p interpolation between the k-points): 97 s on 4 vCPUs (Intel Xeon)."]}}